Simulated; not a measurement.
{"formula": "Li8HfO6", "space_group": "R-3", "property": "electric field gradients and quadrupole couplings", "method": {"name": "r²SCAN", "program": "dft", "known_error": "In our tests on 74 crystals, 83 quadrupole couplings of various elements lay typically 10% from the measured ones, and within 25% four times in five, though small ones can be far off."}, "notes": ["The gradients are for atoms at rest. Vzz is the tensor's principal value of largest size. A coupling is the size of eQVzz/h, for the isotope's tabulated quadrupole moment Q (Stone, IAEA, INDC(NDS)-0833, 2021). A site's number counts its element's sites in the structure's order.", "Spin–orbit coupling is left out, which can move the gradients at and beside Hf. In our tests it moved some heavy elements' by next to nothing, and Bi's in Bi₂Se₃ by over half.", "The remaining notes are on the crystal's structure and ground state.", "The gap in r²SCAN is typically 20 to 30% too narrow, by our tests."], "structure": {"cell": {"a": 5.443, "c": 15.354}, "sites": [["Li", "6c", 0, 0, 0.3445], ["Li", "18f", 0.0183, 0.3744, 0.8783], ["Hf", "3a", 0, 0, 0], ["O", "18f", 0.011, 0.3163, 0.0813]], "relaxed_in": "r²SCAN", "starting_structure": "a calculated one from the Materials Project"}, "values": {"sites": {"Li1": {"Vzz_1e21_V_per_m2": 0.078, "asymmetry": 0.0, "Vzz_axis": "along c", "isotope": "7Li", "quadrupole_coupling_size_MHz": 0.075, "highest_NQR_line_MHz": 0.038}, "Li2": {"Vzz_1e21_V_per_m2": -0.136, "asymmetry": 0.21, "Vzz_axis": "at 12° to its shortest bond (to O)", "isotope": "7Li", "quadrupole_coupling_size_MHz": 0.131, "highest_NQR_line_MHz": 0.066}, "Hf": {"Vzz_1e21_V_per_m2": -6.11, "asymmetry": 0.0, "isotope": "177Hf", "quadrupole_coupling_size_MHz": 498, "highest_NQR_line_MHz": 107}, "O": {"Vzz_1e21_V_per_m2": -1.01, "asymmetry": 0.67, "isotope": "17O", "quadrupole_coupling_size_MHz": 0.622, "highest_NQR_line_MHz": 0.174}}}, "ground_state": {"method": "r²SCAN", "program": "dft", "energy_above_hull_meV_per_atom": 0, "magnetic_order": "none"}, "run_times": {"this_property": ["r²SCAN single point with electric field gradients (15 atoms, 7×7×7 k-mesh): 13 s on 4 vCPUs (Intel Xeon)."]}}